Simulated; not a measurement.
{"film": "amorphous As₂Se₃", "guest": "Pb", "method": "Plane-wave PAW DFT in our DFT code, at Γ, in fixed periodic cells with one added atom of the guest. Many starts were proposed by a learned potential, and r²SCAN found every structure here, with a cutoff of 330 eV, coarse grids and a held total spin. Energies are single points at those structures, with a free spin and the program's search for lower electronic states, in r²SCAN, r²SCAN+rVV10 and PBEsol at 570 eV, and in HSE06 and DD-PBE0 at 510 eV. (The cutoffs are smooth, and the program's warnings quote their upper ends, 10% higher.) Another method may prefer another site, spin or path than r²SCAN's. DD-PBE0 is PBE0 with 1/ε∞ of exact exchange, here 0.13. A full shell with a wide gap was tested for a magnetic state only in r²SCAN. There is no spin–orbit coupling, and no thermal or zero-point term. A cell's highest filled and lowest empty Kohn–Sham levels are given where they lie at the guest, shifted for its images, which can put them outside the gap.", "cells": "The film is modelled by 6 periodic cells, with no surface, which were chosen from 10 for a low energy and a wide gap. First a learned NEP potential quenched them from the melt at a median rate of about 0.5 K/ps under 0.3 GPa, and the learned PET-MAD-S 1.6 annealed those. r²SCAN, in an earlier build of our DFT code, then aged each by keeping whichever of over 100 local disturbances lowered it, and r²SCAN+rVV10 relaxed it to zero stress. This record uses 2 of them.", "check_against_measurements": "We found no measured energy of solution or charge level to check these against. The charges missed their comparison: cells with Cu, Ag or Au are stablest at −1 at mid-gap, while tracers of all three drift as about +1 in the real glass. In HSE06, +1 lies under 0.1 eV higher (4% of the gap or less). The guest's Bader charge is nearly the same at both, so the glass holds the two further electrons. Ten ions' bonds in silica, two silicate glasses and As₂Se₃ were a mean of 3.7% from those in X-ray absorption, and mostly too long, which missed our mark of 3%. The measured ions have compensating charges nearby, which these lack, and six are in a glass of another composition.", "known_errors": "Cells scatter by a median 0.14 eV, and in 10 trials another seed's first search moved the stablest energy by a mean of 0.15 eV (each about 6% of a typical one), and at worst by 0.65 eV. In cells four times as large, 9 energies at charge +1 moved by a mean of 0.02 eV (about 1%), 16 at +2 by 0.10 eV (2%), and 10 at higher charges by 0.25 eV (5%), and at worst by 0.53 eV. About a tenth of charged sites have a potential that is centred away from the guest, and can be further off. VASP's r²SCAN, at the same structures, differed from 21 energies of solution by a mean of 0.04 eV (1.5%). A search twice as hard found a site over 0.1 eV lower for 16 of 81 charges, and ended that much higher for 3. Real films have rarer and deeper sites, and other defects, than a few small cells do, and their density may differ.", "film_alone": {"atoms_in_a_cell": {"As": 42, "Se": 63}, "density_g_per_cm3": 4.47, "r²SCAN_permittivity_at_Γ_as_a_median_of_three_cells": {"static": 10.57, "optical": 7.47}, "gap_at_Γ_eV": {"r²SCAN": 1.52, "r²SCAN+rVV10": 1.5, "PBEsol": 1.23, "HSE06": 2.0, "DD-PBE0": 2.0}, "flaws_summed_over_these_cells": {"As with 4 bonds": 1, "Se with 3 bonds": 2, "Se with 1 bonds": 1}}, "definitions": "An energy of solution is that of moving one atom from its own crystal (fcc Pb, relaxed in each semilocal method on a dense mesh), or from the vacuum, to the lowest site found in a cell. Any electrons go to or from the middle of that method's gap. A real contact sets another Fermi level, and each eV higher adds the charge × 1 eV, so a negative energy needn't mean that the metal dissolves. A charge is the whole cell's, and needn't be the guest's oxidation state. Its images are corrected by Kumagai and Oba's scheme. Charges from 0 to +4 were tried. A learned potential relaxed over 100 starts in a cell, in its voids and its bonds, and at each charge r²SCAN relaxed the lowest few and some others. The guest replaces no atom, so a slow reaction with the film could end lower. A charge has values only if r²SCAN leaves no loose electron, hole or spin in the film in at least half of the cells, though the film's own bonds may take up or give a pair of electrons. A level under 0 or over the gap lies in a band. Two of the film's atoms count as bonded up to 0.33 Å over their covalent radii's sum, unless both are Si, Ge, B or P and they share two or more N, O or C neighbours. A bond is listed as broken or made only if their distance also changes by over 0.5 Å, and a metal's contacts with metals, Si or Ge aren't listed.", "stablest_charge_at_mid-gap": {"r²SCAN": "0", "r²SCAN+rVV10": "0", "PBEsol": "0", "HSE06": "0", "DD-PBE0": "0"}, "its_mean_energy_of_solution_eV": {"from_its_crystal": {"r²SCAN": -0.84, "r²SCAN+rVV10": -0.99, "PBEsol": -0.89}, "from_the_free_atom": {"r²SCAN": -3.66, "r²SCAN+rVV10": -4.09, "PBEsol": -4.24, "HSE06": -3.41, "DD-PBE0": -3.47}}, "references'_moments_μB": {"the_free_atom": 2.0}, "mean_charge_levels_over_the_valence_edge_eV": {"r²SCAN": {"+4/+2": -0.18, "+2/0": 0.34}, "r²SCAN+rVV10": {"+4/+2": -0.19, "+2/0": 0.33}, "PBEsol": {"+4/+2": -0.22, "+2/0": 0.24}, "HSE06": {"+4/+2": 0.08, "+2/0": 0.64}, "DD-PBE0": {"+4/+2": 0.1, "+2/0": 0.63}}, "methods_agree_on": {"the_stablest_charge": true, "the_sign_from_its_crystal": true, "the_sign_from_the_free_atom": true}, "by_charge": {"0": {"mean_from_its_crystal_eV": {"r²SCAN": -0.84, "r²SCAN+rVV10": -0.99, "PBEsol": -0.89}, "mean_from_the_free_atom_eV": {"r²SCAN": -3.66, "r²SCAN+rVV10": -4.09, "PBEsol": -4.24, "HSE06": -3.41, "DD-PBE0": -3.47}, "r²SCAN_lowest_sites": {"cell 1": {"from_its_crystal_eV": -0.77, "film's_bonds_changed": {"broken": {"Se–Se": 1}}, "neighbours_Å": "Se 2.76, Se 2.78, Se 3.23", "guest's_Bader_charge_e": 0.9, "cell's_moment_μB": 0, "atoms_within_3.6_Å_of_the_guest_xyz": "Se -0.04 2.43 1.31; Se 2.77 -0.05 0.24; Se 1.09 1.17 -2.80; Se -2.55 -0.34 2.17; Se 0.31 -2.89 1.70; Se 1.22 -2.34 -2.21"}, "cell 2": {"from_its_crystal_eV": -0.91, "film's_bonds_changed": {"broken": {"As–Se": 3}, "made": {"As–As": 1, "As–Se": 1}}, "neighbours_Å": "Se 2.85, Se 2.91, Se 2.96", "guest's_Bader_charge_e": 0.95, "cell's_moment_μB": 0, "atoms_within_3.6_Å_of_the_guest_xyz": "Se 0.32 2.83 0.16; Se -1.94 0.45 -2.12; Se -2.24 0.09 1.93; Se 2.45 -0.97 -2.05; Se 1.22 1.25 2.85; Se -1.64 -3.08 -0.34; Se 1.43 -2.76 1.74"}}}, "+1": {"mean_from_its_crystal_eV": {"r²SCAN": -0.17, "r²SCAN+rVV10": -0.33, "PBEsol": -0.26}, "mean_from_the_free_atom_eV": {"r²SCAN": -2.98, "r²SCAN+rVV10": -3.43, "PBEsol": -3.61, "HSE06": -2.75, "DD-PBE0": -2.82}, "r²SCAN_lowest_sites": {"cell 1": {"from_its_crystal_eV": -0.01, "charge_correction_in_that_eV": 0.13, "film's_bonds_changed": {"broken": {"Se–Se": 1}, "made": {"As–Se": 1}}, "neighbours_Å": "Se 2.75, Se 2.92, Se 3.23, Se 3.23", "guest's_Bader_charge_e": 0.93, "cell's_moment_μB": 1.0, "atoms_within_3.6_Å_of_the_guest_xyz": "Se 2.74 -0.01 0.29; Se 0.37 2.35 1.69; Se 0.98 1.30 -2.78; Se 1.11 -2.16 -2.12; Se 0.32 -2.74 1.76; Se -2.57 -0.24 2.27"}, "cell 2": {"from_its_crystal_eV": -0.32, "charge_correction_in_that_eV": 0.13, "film's_bonds_changed": {"broken": {"As–Se": 2, "Se–Se": 1}, "made": {"As–Se": 2}}, "neighbours_Å": "Se 2.80, Se 2.89, Se 3.06, Se 3.18", "guest's_Bader_charge_e": 0.92, "cell's_moment_μB": 1.0, "highest_filled_level": {"over_the_film's_valence_edge_eV": 0.01, "share_on_the_guest": 0.01}, "lowest_empty_level": {"over_the_film's_valence_edge_eV": 0.65, "share_on_the_guest": 0.01}, "atoms_within_3.6_Å_of_the_guest_xyz": "Se -0.63 2.10 -1.75; Se 1.19 2.08 1.61; Se -1.57 1.19 2.34; Se 3.06 -0.41 -0.75; Se -1.62 -2.93 0.74; Se -0.10 -1.50 -3.21"}}}, "+2": {"mean_from_its_crystal_eV": {"r²SCAN": 0.01, "r²SCAN+rVV10": -0.15, "PBEsol": -0.15}, "mean_from_the_free_atom_eV": {"r²SCAN": -2.81, "r²SCAN+rVV10": -3.25, "PBEsol": -3.49, "HSE06": -2.69, "DD-PBE0": -2.74}, "r²SCAN_lowest_sites": {"cell 1": {"from_its_crystal_eV": 0.18, "charge_correction_in_that_eV": 0.52, "film's_bonds_changed": "none", "neighbours_Å": "Se 2.90, Se 3.00, Se 3.08, Se 3.19, As 3.21", "guest's_Bader_charge_e": 0.97, "cell's_moment_μB": 0, "atoms_within_3.6_Å_of_the_guest_xyz": "Se -2.46 -0.75 -1.35; Se -0.65 2.92 -0.03; Se -0.14 -0.03 3.08; Se 3.01 -1.05 -0.10; As 2.34 -0.09 -2.20; Se 0.23 -3.20 -0.68; As 1.10 2.71 1.69"}, "cell 2": {"from_its_crystal_eV": -0.16, "charge_correction_in_that_eV": 0.49, "film's_bonds_changed": {"broken": {"As–Se": 2}, "made": {"As–Se": 2}}, "neighbours_Å": "Se 2.82, Se 3.08, Se 3.11, Se 3.19, Se 3.25", "guest's_Bader_charge_e": 0.96, "cell's_moment_μB": 0, "atoms_within_3.6_Å_of_the_guest_xyz": "Se -0.64 2.30 -1.49; Se 0.98 2.14 2.00; Se 3.06 -0.28 -0.47; Se -0.21 -1.31 -2.90; Se -1.21 1.42 2.66; Se -1.69 -2.73 1.00"}}}, "+4": {"mean_from_its_crystal_eV": {"r²SCAN": 1.9, "r²SCAN+rVV10": 1.73, "PBEsol": 1.53}, "mean_from_the_free_atom_eV": {"r²SCAN": -0.92, "r²SCAN+rVV10": -1.37, "PBEsol": -1.82, "HSE06": -0.85, "DD-PBE0": -0.93}, "r²SCAN_lowest_sites": {"cell 1": {"from_its_crystal_eV": 2.09, "charge_correction_in_that_eV": 1.38, "film's_bonds_changed": {"broken": {"As–As": 1, "As–Se": 2}, "made": {"As–Se": 4}}, "neighbours_Å": "Se 2.78, Se 3.03, Se 3.17", "guest's_Bader_charge_e": 0.97, "cell's_moment_μB": 0, "atoms_within_3.6_Å_of_the_guest_xyz": "Se 1.25 -1.35 -2.08; Se -2.58 1.17 -1.08; Se 0.56 2.72 -1.53; Se 2.45 1.57 1.48; As 3.28 -0.69 0.48; Se -2.13 -1.78 1.96; As -1.39 3.10 -0.17"}, "cell 2": {"from_its_crystal_eV": 1.7, "charge_correction_in_that_eV": 1.61, "film's_bonds_changed": {"broken": {"As–Se": 3}, "made": {"As–Se": 3, "Se–Se": 1}}, "neighbours_Å": "Se 2.97, Se 3.03, Se 3.07, Se 3.18", "guest's_Bader_charge_e": 1.03, "cell's_moment_μB": 0, "atoms_within_3.6_Å_of_the_guest_xyz": "Se -0.49 -0.77 -2.83; Se 1.40 -2.68 0.21; Se 3.05 0.20 -0.26; Se -2.10 -2.06 1.20; Se 0.47 2.75 1.75"}}}}, "charges_with_no_value": {"+3": "In r²SCAN a hole lies in the film, or in a new bond between its anions, in most or all of the cells."}, "doubts": ["Some of these results are doubtful; see the notes after them."], "notes_on_the_results": {"doubts": ["No lower charge than the stablest was tried.", "At charge 0 in cell 2, the guest binds to or undoes a flaw of the cell's own (Se with 1 bonds), which may hold some of the charge, and may be rarer in a real film.", "At charge +1 in cell 1, in r²SCAN, r²SCAN+rVV10, PBEsol, HSE06 and DD-PBE0, a hole lies in the film, or in a new bond between its anions.", "At charge +1 in cell 2, the guest binds to or undoes a flaw of the cell's own (Se with 1 bonds), which may hold some of the charge, and may be rarer in a real film.", "At charge +2 in cell 1, the guest binds to or undoes a flaw of the cell's own (As with 4 bonds), which may hold some of the charge, and may be rarer in a real film.", "At charge +2 in cell 2, the guest binds to or undoes a flaw of the cell's own (Se with 1 bonds), which may hold some of the charge, and may be rarer in a real film.", "At charge +4 in cell 1, the guest binds to or undoes a flaw of the cell's own (As with 4 bonds), which may hold some of the charge, and may be rarer in a real film.", "At charge +4 in cell 2, the guest binds to or undoes a flaw of the cell's own (Se with 1 bonds), which may hold some of the charge, and may be rarer in a real film."]}, "run_times": ["the guest's starting places, by geometry alone, 2 runs: 10 to 11 s each on 4 vCPUs (AMD EPYC 9755).", "relaxations with a learned potential, and not DFT, 20 runs (106 atoms): 4 to 38 s each on one shared H100.", "relaxations at each charge, in r²SCAN at the searches' cutoff, in our DFT code, 2 runs (106 atoms): 90 to 141 s each on one H100.", "single points in r²SCAN, then r²SCAN+rVV10, then PBEsol, with the search for lower states, in our DFT code, 10 runs (105 to 106 atoms): 141 to 1,379 s each on 8 vCPUs (AMD EPYC, AMD EPYC 9755).", "single points in HSE06, then DD-PBE0, with the search for lower states, in our DFT code, 2 runs (105 atoms): 23 to 62 s each on one H200.", "single points in HSE06, then DD-PBE0, with the search for lower states, in our DFT code, 8 runs (106 atoms): 47 to 66 s each on one H100.", "relaxations of the film with the guest taken out, in r²SCAN at the searches' cutoff, in our DFT code, 2 runs (105 atoms): 1,186 to 1,305 s each on 4 vCPUs (AMD EPYC 9755).", "single points in r²SCAN, with the search for lower states, in our DFT code (105 atoms): 428 s on 8 vCPUs (AMD EPYC 9755).", "the free atom in r²SCAN, in our DFT code (1 atoms): 520 s on 8 vCPUs (AMD EPYC).", "the free atom in r²SCAN+rVV10, in our DFT code (1 atoms): 533 s on 8 vCPUs (AMD EPYC).", "the free atom in PBEsol, in our DFT code (1 atoms): 472 s on 8 vCPUs (AMD EPYC).", "the free atom in HSE06, in our DFT code (1 atoms): 110 s on 8 vCPUs (AMD EPYC).", "the free atom in DD-PBE0, in our DFT code (1 atoms): 112 s on 8 vCPUs (AMD EPYC 9755).", "the guest's own crystal, relaxed in r²SCAN, in our DFT code (1 atoms): 16 s on 8 vCPUs (AMD EPYC).", "the guest's own crystal, relaxed in r²SCAN+rVV10, in our DFT code (1 atoms): 16 s on 8 vCPUs (AMD EPYC).", "the guest's own crystal, relaxed in PBEsol, in our DFT code (1 atoms): 12 s on 8 vCPUs (AMD EPYC)."]}